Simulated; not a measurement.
{"formula": "Mn", "space_group": "Im-3m", "property": "Bader charges", "method": {"name": "r²SCAN, with Bader's analysis of the density", "program": "our DFT code", "known_error": "In our tests on over 100 crystals, our DFT code's and VASP's mean charges of an element differed by 0.01 e in the median, and by about 0.3 e at most, in perchlorates, where our DFT code's match a calculation with all the electrons."}, "notes": ["A Bader charge is not an oxidation state: in a salt it's usually smaller, and in an alloy it also counts how the atoms share the space.", "Our own script averages the atoms' charges, and gives any maximum of the density on a bond between two like atoms of a non-metal or metalloid to those atoms.", "Electrons between the atoms, as in an electride, count as an atom's unless the density has a maximum there.", "The remaining notes are on the crystal's structure and ground state.", "r²SCAN can give a metal moments that are too large, or that the real one lacks, and can choose the wrong order.", "r²SCAN's large moments on Mn made several metals' volumes over 5% too large in our tests."], "structure": {"cell": {"a": 3.102}, "sites": [["Mn", "2a", 0, 0, 0]], "relaxed_in": "r²SCAN", "starting_structure": "a calculated one from the Alexandria database"}, "values": {"mean_charges_e": {"Mn": 0.0}, "mean_basin_volumes_Å3": {"Mn": 14.9}}, "ground_state": {"method": "r²SCAN", "program": "our DFT code", "energy_above_hull_meV_per_atom": 0, "magnetic_order": "antiferromagnetic"}, "notes_on_the_results": {"notes": ["The remaining notes are on the crystal's structure and ground state.", "The crystal's relaxation began in space group I4/mmm with 1 atom in the primitive cell, and ended within 0.03 Å of the higher symmetry of space group Im-3m."]}, "run_times": {"this_property": ["Our DFT code, r²SCAN single point with Bader charges (2 atoms, 6,750 k-points, spin-polarised): 8 s on 4 vCPUs (Intel Xeon)."]}}